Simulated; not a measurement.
{"formula": "Sn2S3", "space_group": "Pnma", "property": "relaxed structure and ground state", "method": {"name": "LAK", "program": "VASP 6.6.1", "in_general": "The crystal is relaxed with density functional theory in VASP, a plane-wave PAW code, using LAK, a meta-GGA functional, with spin. DFT starts from a learned potential's guess (PET-MAD or PET-OMat) where that lies near the starting structure, and from the starting structure too where the guess goes far. A few collinear magnetic orders are tried wherever a moment survives, and the relaxation keeps the starting symmetry unless such an order lowers it. All this is at 0 K, for perfectly ordered crystals, without zero-point energy, spin–orbit coupling, a Hubbard U or long-range dispersion forces. VASP gives the energies, forces and stresses, and our own optimiser moves the atoms and the cell, with the stress corrected for the finite cutoff."}, "caution": "Some of these results are doubtful; see the notes after them.", "values": {"volume_Å3_per_atom": 26.45, "density_g_per_cm3": 4.19, "formation_energy_eV_per_atom": -0.491, "band_gap_eV": 1.37, "least_direct_gap_eV": 1.45, "magnetic_order": "none"}, "structure": {"cell": {"a": 9.385, "b": 3.809, "c": 14.8}, "sites": [["Sn", "4c", 0.0419, 0.25, 0.1665], ["Sn", "4c", 0.156, 0.25, 0.551], ["S", "4c", 0.0212, 0.25, 0.3988], ["S", "4c", 0.1744, 0.25, 1.0017], ["S", "4c", 0.2723, 0.25, 0.7062]], "relaxed_in": "LAK", "starting_structure": "a measured one from the Crystallography Open Database", "before_relaxation": {"space_group": "Pnma", "cell": {"a": 8.878, "b": 3.751, "c": 14.02}, "sites": [["Sn", "4c", 0.0149, 0.25, 0.1694], ["Sn", "4c", 0.1649, 0.25, 0.552], ["S", "4c", 0.0195, 0.25, 0.3936], ["S", "4c", 0.1612, 0.25, 0.9952], ["S", "4c", 0.2863, 0.25, 0.7125]]}}, "measured": ["Measured at an unlisted temperature: a = 8.878 Å, b = 3.751 Å and c = 14.020 Å (Kniep et al., Acta Crystallographica B, 1982; COD 9011236). The relaxed volume is 13.3% larger. In the measured cell, the relaxed fractional coordinates put every atom within 0.25 Å of its measured place."], "notes_on_the_results": {"notes": ["Relaxed Sn₂S₃: space group Pnma, 20 atoms in the primitive cell, 26.45 Å³ per atom, 4.19 g/cm³", "Neighbours: Sn1 has 3 S (2 at 2.65 and 1 at 2.74 Å) [SnS₃ trigonal pyramid]. Sn2 has 6 S at 2.54 to 2.64 Å [SnS₆ octahedron, angles 86 to 95°]. S1 has 3 Sn (1 at 2.58 and 2 at 2.64 Å). S2 has 3 Sn (2 at 2.59 and 1 at 2.74 Å). S3 has 3 Sn (1 at 2.54 and 2 at 2.65 Å). The shortest Sn–Sn distance is 3.81 Å.", "The strongest bonds, judged by their lengths, form chains, and the shortest contact between those is Sn–S at 3.44 Å.", "Formation energy: −0.491 eV per atom, from grey Sn (space group Fd-3m) and orthorhombic S₈ (space group Fddd).", "Magnetism: no moments survive from a start with parallel spins.", "Band gap (LAK): 1.37 eV, indirect, from a point near k = (0.17, 0, 0) to the zone-boundary point k = (0.5, 0, 0.5). The least direct gap is 1.45 eV, at a point near k = (0.11, 0, 0.32). Here k is in the reciprocal axes of the conventional cell.", "With the PAW file Sn_sv_GW, LAK's forces can be rough on this run's grid, so the atoms' positions and the cell may be slightly off, and with them the gap and its edges' k-points."], "on_the_method": {"caveats": ["With the PAW file Sn_sv_GW, LAK's forces can be rough on this run's grid, so the atoms' positions and the cell may be slightly off, and with them the gap and its edges' k-points."]}}, "run_times": {"this_calculation": ["VASP, LAK single point (20 atoms, 12 k-points, spin-polarised, light settings): 10 min on 4 vCPUs (AMD EPYC).", "The learned potential PET-OMat, finite-difference Hessian to precondition DFT's relaxation, 2 runs (20 atoms): 7 to 16 s each on 4 vCPUs.", "VASP, LAK relaxation, 2 runs (20 atoms): 28 min (42 k-points, 9 steps) and 34 min (12 k-points, 12 steps) on 16 vCPUs.", "VASP, LAK single point with band energies (20 atoms, 20 k-points, bands at 116 k-points): 35 min on 16 vCPUs (AMD EPYC).", "Together these used 27 vCPU-hours."]}}